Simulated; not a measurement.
{"molecule": "H2", "what": "The cross section and rate for the ionisation of hydrogen by electrons, with its polarisability, in the gas", "formula": "H2", "smiles": "[H][H]", "about": "Each species is calculated as one molecule in vacuum, in its lowest form found. Molecules are chosen to fill series, and some have never been made.", "series": ["The ions of the elements' diatomic molecules, in the gas"], "method": {"structure": "The lowest form found of the neutral, a singlet, from starts that the learned potential OrbMol-v2 proposed. It was relaxed in ωB97X-D3(BJ), in PySCF.", "cross_section": "The binary-encounter-Bethe (BEB) model of Kim and Rudd (Phys. Rev. A 50, 3954), a formula with no fitted constant, on the binding and kinetic energies of Hartree–Fock orbitals from PySCF 2.15.1. Those are in def2-TZVP. The level with the largest share (100%) of the orbital that ωB97X-D3(BJ)'s ion lacks is moved to ωB97M-V's vertical ionisation energy, as is any that lies above that, and the others keep Hartree–Fock's energies, which are often too deep. The rates depend strongly on those levels, so they're rougher than the peak. It's the total over all the ions that a collision gives, but leaves out excitation followed by autoionisation. Orbitals of like energies are listed together.", "on_G₀W₀'s_levels": "The same sum, on ωB97X-D3(BJ)'s orbitals in that basis, with their binding energies from PySCF's G₀W₀ (density-fitted, by analytic continuation), and with no level moved. Each estimates a band of the photoelectron spectrum, without spin–orbit coupling, though beyond about 20 eV a real band often breaks up into satellites. Levels that DFT puts deeper than 40 eV only keep DFT's energies, and are marked so. A level's make-up is Löwdin's, in the free atoms' orbitals.", "dipole_and_polarisability": "ωB97M-V without its VV10 term, in PySCF, with all electrons in x2c-TZVPPall and diffuse functions. The polarisability is the electronic part alone, from the dipole in small static fields."}, "checks_against_measurements": ["On 13 measured peak cross sections of main-group molecules (etchants, CO2 and halides of Si, Ga, Ge and Sn), BEB on Hartree–Fock's levels is off by a mean of 1.54 Å² (20.6%), and it misses the limits that were set beforehand (20% in values, 50% in their differences, and 85% of those with the right sign). Its mean signed error is -9.8%, and its largest is 3.71 Å². Its differences between related molecules are 38% off, and 10 of the 11 that are clearly not zero have the right sign. On those 13, BEB on G₀W₀'s levels is off by 22.7%, and misses the limits too. On 7 more (alcohols, oxides of nitrogen and C2H2), which are too few to judge, the two are off by 12.5% and 20.6%, or 16.1% and 19.5% with a rough value for SiMe4.", "The rates, and the cross sections away from the peak, aren't checked.", "On 240 measured photoelectron bands up to 20 eV, of 50 small closed-shell molecules with no metal (matched in order), G₀W₀ is off by a mean of 0.24 eV (1.6%) and at most 1.0 eV, which passes the limit of 3% that was set beforehand. On 58 measured first bands of closed shells, many with heavy atoms, G₀W₀ is off by a mean of 0.15 eV (1.3%) and at most 0.5 eV, which passes the limit of 3% that was set beforehand. Radicals' aren't checked.", "On 16 measured polarisabilities (of hydrides, halides, three metallocenes and OsO4), ωB97M-V is off by a mean of 0.31 Å³ (3.6%), which passes the limit of 6% that was set beforehand, as do its trends. Its mean signed error is -2.2%, and its largest is 0.93 Å³. Its differences between related molecules are 11% off, and 23 of the 23 that are clearly not zero have the right sign."], "vertical_ionisation_energy_eV": {"ωB97M-V": 16.51, "PBE0-D3(BJ)": 16.23, "r²SCAN-D4": 16.32, "B2GP-PLYP-D3(BJ)": 16.29, "CCSD(T)": 16.39}, "Hartree–Fock_orbitals_[binding_eV,kinetic_eV,electrons]": [[16.1, 15.2, 2, "moved to the ionisation energy"]], "BEB_cross_section_Å²": {"20 eV": 0.181, "30 eV": 0.57, "50 eV": 0.858, "70 eV": 0.908, "100 eV": 0.872, "200 eV": 0.669, "500 eV": 0.38, "1000 eV": 0.227}, "its_peak": {"eV": 71, "Å²": 0.908}, "BEB_rate_coefficient_for_Maxwellian_electrons_m³_per_s": {"kT = 2 eV": {"value": 2.5e-18, "with_the_methods'_highest_and_lowest_ionisation_energies": [2.5e-18, 3e-18]}, "kT = 3 eV": {"value": 5.2e-17, "with_the_methods'_highest_and_lowest_ionisation_energies": [5.2e-17, 5.8e-17]}, "kT = 5 eV": {"value": 6.4e-16, "with_the_methods'_highest_and_lowest_ionisation_energies": [6.4e-16, 7e-16]}, "kT = 10 eV": {"value": 5e-15, "with_the_methods'_highest_and_lowest_ionisation_energies": [5e-15, 5.3e-15]}}, "on_G₀W₀'s_levels": {"G₀W₀_levels_[binding_eV,kinetic_eV,electrons,make-up]": [[16.2, 15.4, 2, "98% H 1s"]], "BEB_cross_section_Å²": {"20 eV": 0.204, "30 eV": 0.601, "50 eV": 0.889, "70 eV": 0.937, "100 eV": 0.897, "200 eV": 0.686, "500 eV": 0.389, "1000 eV": 0.232}, "its_peak": {"eV": 70, "Å²": 0.937}, "BEB_rate_coefficient_for_Maxwellian_electrons_m³_per_s": {"kT = 2 eV": 3e-18, "kT = 3 eV": 5.9e-17, "kT = 5 eV": 7e-16, "kT = 10 eV": 5.3e-15}, "agreement": "Its first level, at 16.21 eV, is 2% below ωB97M-V's vertical ionisation energy. Its peak is 3% above that on Hartree–Fock's levels, and its rate at kT = 3 eV is 14% above theirs."}, "in_ωB97M-V": {"dipole_moment_D": 0.0}, "atoms_in_ωB97X-D3(BJ)_Å": "H 0.000 0.000 0.000; H -0.728 0.016 0.155", "run_times": ["ωB97X-D3(BJ) relaxations of a neutral species, with its vibrations, and its single points in four functionals and with spin–orbit coupling, and its ions at that structure, its Hartree–Fock orbitals and its dipole in small fields, in PySCF (2 atoms): 11 s on 4 vCPUs (AMD EPYC).", "ωB97X-D3(BJ) single points of a neutral and its cation, with the neutral's Hartree–Fock orbitals and G0W0 levels, in PySCF (2 atoms): 5 s on 4 vCPUs (AMD EPYC)."]}